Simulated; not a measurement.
{"formula": "La2MgVO6", "space_group": "P2_1/c", "property": "band gap and magnetic moments under pressure", "method": {"name": "r²SCAN+U (U = 1 eV on V), from cells of slightly less and more volume with the shape and atoms relaxed, at 0 K", "program": "dft", "known_error": "In our tests of r²SCAN on nine mostly stiff crystals without moments, the gap's dE/d ln V was on average 1.0 eV from the measured one and its dE/dP 7 meV per GPa, though a soft crystal's error per GPa can be many times that, and those tests say nothing of a magnet's slopes."}, "notes": ["The remaining notes are on the crystal's structure and ground state.", "r²SCAN+U can choose the wrong magnetic order, or give one to a crystal that really has none.", "A U can give moments to a compound with one d electron that really has none, as it does the metal SrVO₃, and VO₂, whose ions really pair."], "values": {"gap_slope_with_pressure_meV_per_GPa": -10.8, "gap_slope_with_log_volume_eV": 1.67, "least_direct_gap_slope_with_log_volume_eV": 1.69, "log_moment_slope_with_log_volume": 0.41, "hydrostatic_bulk_modulus_GPa": 155}, "structure": {"cell": {"a": 5.573, "b": 5.597, "c": 9.496, "beta": 125.87}, "sites": [["La", "4e", 0.2402, 0.0293, 0.7498], ["Mg", "2a", 0, 0, 0], ["V", "2d", 0.5, 0, 0.5], ["O", "4e", 0.1859, 0.214, 0.4606], ["O", "4e", 0.2448, 0.7242, 0.4586], ["O", "4e", 0.3351, 0.0117, 0.2626]], "relaxed_in": "r²SCAN+U (U = 1 eV on V)", "starting_structure": "a calculated one from the Alexandria database"}, "ground_state": {"method": "r²SCAN+U", "program": "dft", "energy_above_hull_meV_per_atom": 0, "band_gap_eV": 1.2, "magnetic_order": "antiferromagnetic"}, "notes_on_the_results": {"notes": ["With 2% less and more volume (steps of 0.02 in ln V), and the shape and atoms relaxed, in the same magnetic order, the pressure changes by +3.23 and −2.96 GPa, which is a bulk modulus of 155 GPa. Each 1% of volume changes a by 0.23%, b by 0.44% and c by 0.29%, and the angles too.", "The r²SCAN+U gap changes by −34 meV when squeezed and by +33 meV when stretched, so dE/d ln V is 1.67 eV and dE/dP is −10.8 meV per GPa.", "The least direct gap changes by −34 meV when squeezed and by +34 meV when stretched, so its dE/d ln V is 1.69 eV and its dE/dP is −10.9 meV per GPa.", "The integral of the spin density's size, which is 0.12 μB per atom, changes by −0.83% when squeezed and by +0.80% when stretched, so d ln m/d ln V is 0.41."]}, "run_times": {"this_property": ["r²SCAN+U relaxation in a fixed cell, 9 runs (40 atoms, 96 k-points, spin-polarised): from 72 s (3 steps) to 4.9 min (5 steps) on 16 vCPUs, summing to 28 min.", "r²SCAN+U single point with band energies, 3 runs (40 atoms, 96 k-points, spin-polarised): from 49 s (bands at 61 k-points) to 2.3 min (bands at 55 k-points) on 16 vCPUs, summing to 5.3 min.", "Together these used 9.0 vCPU-hours."]}}